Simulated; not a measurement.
{"formula": "Sr2Au7Sb", "space_group": "P-4m2", "property": "electric field gradients and quadrupole couplings", "method": {"name": "r²SCAN", "program": "dft", "known_error": "These runs use's own PAW data, which differ from the ground state's."}, "notes": ["The gradients are for atoms at rest. Vzz is the tensor's principal value of largest size. A coupling is the size of eQVzz/h, for the isotope's tabulated quadrupole moment Q (Stone, IAEA, INDC(NDS)-0833, 2021). A site's number counts its element's sites in the structure's order.", "Spin–orbit coupling is left out, which can move the gradients at and beside Au and Sb. In our tests it moved some heavy elements' by next to nothing, and Bi's in Bi₂Se₃ by over half."], "caution": "Some of these results are doubtful; see the notes after them.", "values": {"sites": {"Sr": {"Vzz_1e21_V_per_m2": 4.25, "asymmetry": 0.02, "isotope": "87Sr", "quadrupole_coupling_size_MHz": 31.4, "highest_NQR_line_MHz": 5.23}, "Au1": {"Vzz_1e21_V_per_m2": 13.2, "asymmetry": 0.0, "Vzz_axis": "along c", "isotope": "197Au", "quadrupole_coupling_size_MHz": 174, "highest_NQR_line_MHz": 87.2}, "Au2": {"Vzz_1e21_V_per_m2": 11.4, "asymmetry": 0.0, "Vzz_axis": "along c", "isotope": "197Au", "quadrupole_coupling_size_MHz": 150, "highest_NQR_line_MHz": 75.2}, "Au3": {"Vzz_1e21_V_per_m2": 5.01, "asymmetry": 0.0, "Vzz_axis": "along c", "isotope": "197Au", "quadrupole_coupling_size_MHz": 66.2, "highest_NQR_line_MHz": 33.1}, "Au4": {"Vzz_1e21_V_per_m2": -26.7, "asymmetry": 0.41, "Vzz_axis": "along c (towards a neighbouring Au)", "isotope": "197Au", "quadrupole_coupling_size_MHz": 353, "highest_NQR_line_MHz": 181}, "Au5": {"Vzz_1e21_V_per_m2": -28.6, "asymmetry": 0.04, "Vzz_axis": "along c (towards a neighbouring Au)", "isotope": "197Au", "quadrupole_coupling_size_MHz": 378, "highest_NQR_line_MHz": 189}, "Sb": {"Vzz_1e21_V_per_m2": -15.8, "asymmetry": 0.0, "isotope": "121Sb", "quadrupole_coupling_size_MHz": 207, "highest_NQR_line_MHz": 62.2}}}, "structure": {"cell": {"a": 4.289, "c": 12.65}, "sites": [["Sr", "2g", 0, 0.5, 0.2395], ["Au", "1a", 0, 0, 0], ["Au", "1b", 0.5, 0.5, 0], ["Au", "1c", 0.5, 0.5, 0.5], ["Au", "2g", 0, 0.5, 0.6495], ["Au", "2g", 0, 0.5, 0.8584], ["Sb", "1d", 0, 0, 0.5]], "relaxed_in": "r²SCAN", "starting_structure": "a calculated one from the Alexandria database"}, "ground_state": {"method": "r²SCAN", "program": "dft", "energy_above_hull_meV_per_atom": 88, "magnetic_order": "none"}, "notes_on_the_results": {"notes": ["By Löwdin's projections in the DFT code, Au1's d orbitals hold 9.77 electrons, and dxy + dx²−y² − (dxz + dyz)/2 − dz² is 0.00, with z along the axis of Vzz; Au4's d orbitals hold 9.71 electrons, and dxy + dx²−y² − (dxz + dyz)/2 − dz² is +0.02, with z along the axis of Vzz; Au5's d orbitals hold 9.72 electrons, and dxy + dx²−y² − (dxz + dyz)/2 − dz² is +0.03, with z along the axis of Vzz. These counts move charge from anions to cations, so they compare only between sites with like neighbours, and to about 0.03 electron. A positive imbalance makes Vzz more positive, but uneven p orbitals, which aren't counted, often outweigh it.", "The gradient at Au1, Au2, Au3, Au4 and Au5 is less sure than the known error says. Those of linear gold(I) were 11 to 38% too small, and those of square-planar gold(III) up to 1.9 mm/s off, most of all where the measured one is near zero.", "At Sr and Sb, a coarser mesh of k-points may change the gradient by up to a quarter, or by 0.04 × 10²¹ V/m² where it is small."]}, "run_times": {"this_property": ["r²SCAN single point with electric field gradients (10 atoms, 1,800 k-points): 2.6 min on 4 vCPUs (Intel Xeon).", "r²SCAN single point with electric field gradients on a coarser k-mesh as a check (10 atoms, 864 k-points): 43 s on 4 vCPUs (Intel Xeon).", "r²SCAN single point (10 atoms, 384 k-points): 67 s on 4 vCPUs (Intel Xeon).", "Together these used 18 vCPU-minutes."]}}